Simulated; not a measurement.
{"formula": "Sr3Ga3N5", "space_group": "P-1", "property": "electric field gradients and quadrupole couplings", "method": {"name": "r²SCAN", "program": "dft", "known_error": "In our tests on 74 crystals, 83 quadrupole couplings of various elements lay typically 10% from the measured ones, and within 25% four times in five, though small ones can be far off."}, "notes": ["The gradients are for atoms at rest. Vzz is the tensor's principal value of largest size. A coupling is the size of eQVzz/h, for the isotope's tabulated quadrupole moment Q (Stone, IAEA, INDC(NDS)-0833, 2021). A site's number counts its element's sites in the structure's order.", "The remaining notes are on the crystal's structure and ground state.", "The gap in r²SCAN is typically 20 to 30% too narrow, by our tests."], "caution": "Some of these results are doubtful; see the notes after them.", "values": {"sites": {"Sr1": {"Vzz_1e21_V_per_m2": 11.0, "asymmetry": 0.71, "isotope": "87Sr", "quadrupole_coupling_size_MHz": 81.4, "highest_NQR_line_MHz": 13.0}, "Sr2": {"Vzz_1e21_V_per_m2": 7.68, "asymmetry": 0.81, "isotope": "87Sr", "quadrupole_coupling_size_MHz": 56.6, "highest_NQR_line_MHz": 8.91}, "Sr3": {"Vzz_1e21_V_per_m2": 13.5, "asymmetry": 0.32, "isotope": "87Sr", "quadrupole_coupling_size_MHz": 99.3, "highest_NQR_line_MHz": 16.4}, "Ga1": {"Vzz_1e21_V_per_m2": 7.38, "asymmetry": 0.53, "Vzz_axis": "at 83° to its shortest bond (to N)", "isotope": "69Ga", "quadrupole_coupling_size_MHz": 30.5, "highest_NQR_line_MHz": 15.9}, "Ga2": {"Vzz_1e21_V_per_m2": -5.55, "asymmetry": 0.11, "Vzz_axis": "at 13° to its shortest bond (to N)", "isotope": "69Ga", "quadrupole_coupling_size_MHz": 23.0, "highest_NQR_line_MHz": 11.5}, "Ga3": {"Vzz_1e21_V_per_m2": -3.65, "asymmetry": 0.75, "Vzz_axis": "towards a neighbouring N", "isotope": "69Ga", "quadrupole_coupling_size_MHz": 15.1, "highest_NQR_line_MHz": 8.22}, "N1": {"Vzz_1e21_V_per_m2": -3.83, "asymmetry": 0.73, "isotope": "14N", "quadrupole_coupling_size_MHz": 1.89, "highest_NQR_line_MHz": 1.77}, "N2": {"Vzz_1e21_V_per_m2": 3.53, "asymmetry": 0.16, "isotope": "14N", "quadrupole_coupling_size_MHz": 1.75, "highest_NQR_line_MHz": 1.38}, "N3": {"Vzz_1e21_V_per_m2": -3.18, "asymmetry": 0.45, "isotope": "14N", "quadrupole_coupling_size_MHz": 1.57, "highest_NQR_line_MHz": 1.36}, "N4": {"Vzz_1e21_V_per_m2": -3.17, "asymmetry": 0.92, "isotope": "14N", "quadrupole_coupling_size_MHz": 1.57, "highest_NQR_line_MHz": 1.53}, "N5": {"Vzz_1e21_V_per_m2": -4.38, "asymmetry": 0.16, "isotope": "14N", "quadrupole_coupling_size_MHz": 2.16, "highest_NQR_line_MHz": 1.71}}}, "structure": {"cell": {"a": 5.932, "b": 7.212, "c": 8.684, "alpha": 108.36, "beta": 103.6, "gamma": 95.26}, "sites": [["Sr", "2i", 0.1563, 0.1548, 0.2025], ["Sr", "2i", 0.1681, 0.3623, 0.8733], ["Sr", "2i", 0.3185, 0.911, 0.6087], ["Ga", "2i", 0.2089, 0.455, 0.5686], ["Ga", "2i", 0.3775, 0.6212, 0.2844], ["Ga", "2i", 0.4088, 0.8159, 0.973], ["N", "2i", 0.1139, 0.5525, 0.3817], ["N", "2i", 0.2458, 0.7231, 0.11], ["N", "2i", 0.2658, 0.0267, 0.9061], ["N", "2i", 0.3389, 0.213, 0.5272], ["N", "2i", 0.4553, 0.6094, 0.7771]], "relaxed_in": "r²SCAN", "starting_structure": "a measured one from the Crystallography Open Database"}, "ground_state": {"method": "r²SCAN", "program": "dft", "energy_above_hull_meV_per_atom": 0, "magnetic_order": "none"}, "notes_on_the_results": {"notes": ["By Löwdin's projections, Ga1's p orbital along the axis of Vzz holds 0.48 electrons, and the two across it 0.53 each on average; Ga2's p orbital along the axis of Vzz holds 0.50 electrons, and the two across it 0.52 each on average; Ga3's p orbital along the axis of Vzz holds 0.54 electrons, and the two across it 0.52 each on average. These counts move charge from anions to cations, so they compare only between sites with like neighbours, and to about 0.03 electron. So small an imbalance says little about the gradient.", "Where the asymmetry is near 1, Vzz's sign and axis say little."]}, "run_times": {"this_property": ["r²SCAN single point with electric field gradients (22 atoms, 140 k-points): 23 s on 16 vCPUs (AMD EPYC).", "r²SCAN single point (22 atoms, 140 k-points): 31 s on 16 vCPUs (Intel Xeon).", "Together these used 14 vCPU-minutes."]}}